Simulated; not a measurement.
{"material": "amorphous SiO₂/largely crystalline HfO₂ with an oxide layer of 75% Dy and 25% Ce", "family": "dipole layers between amorphous silica and largely crystalline hafnia", "design": {"dopant": "Ce", "codopant": "Dy", "share": 75}, "added_cations_1e14_per_cm2": {"Ce": 1.81, "Dy": 5.44}, "method": "Learned potentials made this structure. NEP89 quenched the two films, and PET-MAD relaxed them, and then, with every mass set to 25 u, melted the middle of the stack at 5000 K, held it at 3200 K for 4.5 ps, cooled it to 1400 K in 9 ps and then to 100 K, and relaxed it. r²SCAN in our DFT code at 500 eV (PAW, Γ point, dipole correction) then relaxed it for up to 12 steps, towards 0.12 eV/Å. Atoms tagged 0 stayed where the potentials put them, and those tagged 2 moved as one body. The undoped stacks' and crystalline oxides' values were calculated beforehand in our DFT code, with the same PAW files. A threshold shift is the vacuum step of a blank, which is the same stack with a layer of HfO₂, less this stack's. The learned potential is poor for open 4f shells, so it melted Y in place of Dy, and only the DFT relaxation tells the two apart. There Dy is trivalent, with its 4f electrons held in the core, so their levels are left out of the gap.", "check_against_measurements": "This method missed its check: for six elements, differences between mean shifts were 0.32 V off, where 0.25 was allowed and predicting no change gives 0.44. That supports a large change's direction, and not its size. The other quantities are unchecked. No measured shift was compared for Ce. Measured with Dy alone, in other stacks: about −0.25 V from a 1 nm cap, of which an unknown share reached the interface (Van Elshocht et al., Journal of Vacuum Science and Technology B 27, 209, 2009).", "limits": "There is no silicon channel, gate metal or fixed charge, and the layer was put at the interface by hand. The potentials have no explicit long-range electrostatics. PET-MAD's energies favour large dipoles more than r²SCAN's do, so it probably exaggerates differences between layers. The slab's free faces can set its gap. The melt's height is fixed by an assumed volume for each oxide, which the added thickness mostly repeats.", "note": "This is one small glass. Its step scatters from glass to glass by 0.6 to 1.2 V, depending on the layer, so only the mean of many is a prediction. A state's shares are as our DFT code divides it among the atoms, and another division would give other shares.", "caution": "Some of these results are doubtful; see the notes after them.", "zero_of_the_shifts": "The blank only adds HfO₂ to HfO₂, which should shift nothing, yet its vacuum step lies 0.26 ± 0.05 V from that of the stack with no layer, for an unknown cause. So the zero of these shifts is unsure by about that much, and those from the blank were mostly more negative than the measured ones.", "threshold_shift_of_all_cells_V": {"mean": -0.515, "standard_error": 0.065, "cells": 123, "mean_from_the_stack_with_no_layer": -0.246}, "r2SCAN": {"vacuum_step_hafnia_less_silica_eV": -0.788, "slab_gap_eV": 1.009, "highest_filled_state_shares": {"O": 0.96, "Si": 0.0, "Hf": 0.04, "Ce": 0.0, "Dy": 0.0}, "lowest_empty_state_shares": {"O": 0.03, "Si": 0.0, "Hf": 0.0, "Ce": 0.97, "Dy": 0.0}, "threshold_shift_V": -0.805, "largest_force_left_eV_per_angstrom": 0.275, "dopants": {"Ce": {"effective_coordination_number": 2.85, "oxygen_bond_angstrom": 2.065, "share_of_its_oxygens_on_Si": 0.71, "share_of_its_oxygens_on_Hf": 0.0}, "Dy": {"effective_coordination_number": 5.25, "oxygen_bond_angstrom": 2.251, "share_of_its_oxygens_on_Si": 0.37, "share_of_its_oxygens_on_Hf": 0.59}}, "Si_O_Si_bridges": 41, "oxygens_on_one_Si": 14, "O_O_bonds": 0}, "structure_from_the_learned_potentials": {"cell_angstrom": [10.5, 10.5, 29.0], "elements": "O O O Si O Si O Si O O O Si Si O Si O Si O O Si O O O Si Si O O O Si Si O Si O Si O Si O Si O Si O O Si O Si O O O O Si O O O O O O O O O O Si O Si O Si O O O O O Si O O O O O Hf O Hf Hf Hf Hf O O O O Hf O O Hf O O Hf O O Hf O O Hf O O O Hf O O O O Hf O Hf Hf O O O Hf O Hf O Hf O Hf O O Hf O O O O O O O O O O Hf Hf O Hf O Hf O O Hf O Ce O Dy O Ce O O O O O Dy O Dy O O Dy Dy O Dy O O", "tags": "000101100101110000010110110111000110101010011011010010101100001101010001111121112211212122222212221121112121221222111212111222212112112122122112111111111111111111111", "positions_angstrom": [[5.747, 2.725, 7.505], [1.735, 3.892, 5.537], [0.318, 4.396, 7.683], [6.242, 3.102, 9.012], [6.294, 5.914, 7.366], [5.215, 4.789, 11.175], [0.432, 5.112, 18.15], [0.259, 4.372, 6.056], [9.318, 0.576, 5.275], [5.396, 8.76, 9.88], [5.131, 6.697, 5.27], [0.109, 9.033, 11.871], [0.48, 4.928, 9.23], [1.24, 3.656, 9.968], [8.843, 1.992, 5.935], [10.344, 5.91, 5.653], [7.461, 5.685, 8.468], [9.013, 8.357, 5.915], [1.593, 8.544, 7.639], [6.882, 1.474, 11.487], [6.5, 4.325, 5.315], [6.77, 1.842, 9.892], [9.562, 7.939, 12.447], [5.953, 2.95, 5.916], [1.443, 7.994, 9.207], [4.795, 6.32, 10.762], [3.918, 0.04, 8.502], [4.927, 6.494, 15.737], [3.731, 6.708, 16.754], [4.147, 8.913, 8.841], [9.634, 3.344, 5.445], [9.035, 6.769, 6.117], [1.346, 0.962, 8.308], [5.123, 3.186, 13.418], [4.372, 4.328, 12.492], [6.416, 5.857, 5.736], [0.386, 8.703, 10.245], [2.049, 9.017, 6.157], [6.779, 4.718, 11.556], [10.226, 0.905, 8.338], [7.171, 6.696, 9.703], [4.352, 7.884, 7.608], [3.193, 3.701, 6.265], [1.322, 6.374, 9.168], [6.004, 7.406, 10.624], [0.735, 9.336, 5.299], [2.895, 8.502, 9.8], [6.76, 7.639, 12.012], [9.304, 1.963, 7.504], [9.636, 1.452, 12.783], [8.743, 6.346, 7.69], [9.842, 10.011, 7.612], [2.485, 7.524, 16.059], [4.4, 3.028, 5.352], [6.624, 10.422, 11.749], [3.531, 5.275, 6.746], [5.042, 3.852, 9.825], [7.12, 0.183, 15.002], [7.236, 1.981, 5.6], [2.794, 10.474, 6.264], [9.833, 9.723, 6.012], [7.792, 6.409, 5.162], [0.939, 2.202, 10.652], [0.3, 2.383, 12.153], [3.943, 6.858, 6.372], [10.163, 1.383, 9.901], [7.516, 4.09, 8.785], [9.692, 5.245, 10.142], [2.828, 7.73, 5.559], [3.059, 2.506, 7.387], [2.815, 0.906, 7.617], [5.544, 2.12, 12.19], [2.341, 0.258, 19.475], [7.145, 8.105, 15.221], [0.256, 7.932, 18.18], [1.505, 9.222, 12.659], [0.419, 5.582, 23.408], [7.507, 8.067, 18.022], [9.173, 3.955, 18.371], [0.456, 1.28, 19.738], [2.17, 8.247, 22.303], [7.418, 5.583, 23.408], [3.918, 2.596, 18.31], [9.226, 3.256, 16.431], [7.42, 6.835, 21.824], [7.828, 0.125, 17.705], [9.168, 8.246, 22.306], [5.683, 0.239, 19.597], [7.417, 4.111, 22.02], [5.666, 2.996, 22.31], [0.418, 9.362, 22.02], [9.167, 4.435, 23.835], [7.42, 0.331, 23.414], [7.416, 1.585, 21.832], [2.184, 0.226, 15.883], [0.418, 0.33, 23.414], [5.673, 9.684, 23.835], [2.168, 4.433, 23.838], [2.097, 3.932, 18.434], [2.118, 2.729, 20.193], [7.421, 9.364, 22.017], [5.702, 2.757, 20.184], [7.269, 6.733, 19.563], [9.161, 0.158, 20.012], [5.663, 1.627, 23.786], [9.105, 7.995, 20.187], [2.167, 6.875, 23.776], [0.398, 6.548, 19.662], [5.668, 6.878, 23.778], [3.917, 5.583, 23.406], [5.755, 3.794, 18.34], [3.915, 4.11, 22.018], [9.166, 9.682, 23.838], [9.17, 1.625, 23.786], [6.543, 9.544, 16.568], [7.315, 5.155, 17.642], [3.862, 1.787, 16.203], [2.166, 1.623, 23.789], [9.187, 9.231, 18.558], [5.666, 4.437, 23.832], [4.038, 1.281, 19.83], [2.234, 5.448, 19.882], [8.993, 5.544, 19.706], [2.166, 2.993, 22.313], [0.418, 6.834, 21.823], [3.919, 6.836, 21.823], [2.171, 9.681, 23.833], [9.673, 10.384, 12.234], [9.171, 6.876, 23.78], [6.404, 3.721, 14.236], [4.016, 7.787, 18.001], [0.418, 1.583, 21.831], [2.18, 7.986, 20.094], [5.57, 5.451, 19.544], [9.166, 2.995, 22.312], [3.913, 6.697, 19.746], [3.915, 1.584, 21.831], [5.671, 8.247, 22.304], [2.214, 2.964, 16.474], [3.92, 0.33, 23.413], [3.923, 9.363, 22.02], [9.222, 2.732, 20.148], [7.41, 1.246, 19.713], [0.418, 4.11, 22.021], [3.932, 0.171, 11.692], [4.257, 9.666, 13.322], [6.962, 5.912, 15.515], [3.546, 5.326, 17.655], [8.575, 5.844, 11.973], [5.651, 7.866, 20.254], [9.65, 1.461, 14.382], [4.088, 2.257, 14.255], [0.204, 0.058, 17.923], [2.316, 1.356, 10.885], [7.525, 2.265, 15.579], [8.475, 5.688, 13.915], [2.089, 9.143, 18.006], [8.203, 2.035, 12.239], [5.567, 2.88, 16.505], [7.626, 9.188, 13.334], [2.594, 9.1, 14.56], [4.758, 10.46, 16.657], [0.435, 1.729, 16.247], [7.437, 2.679, 18.311], [0.414, 2.634, 18.296]]}, "structure_after_r2SCAN": {"cell_angstrom": [10.5, 10.5, 29.0], "elements": "O O O Si O Si O Si O O O Si Si O Si O Si O O Si O O O Si Si O O O Si Si O Si O Si O Si O Si O Si O O Si O Si O O O O Si O O O O O O O O O O Si O Si O Si O O O O O Si O O O O O Hf O Hf Hf Hf Hf O O O O Hf O O Hf O O Hf O O Hf O O Hf O O O Hf O O O O Hf O Hf Hf O O O Hf O Hf O Hf O Hf O O Hf O O O O O O O O O O Hf Hf O Hf O Hf O O Hf O Ce O Dy O Ce O O O O O Dy O Dy O O Dy Dy O Dy O O", "tags": "000101100101110000010110110111000110101010011011010010101100001101010001111121112211212122222212221121112121221222111212111222212112112122122112111111111111111111111", "positions_angstrom": [[5.747, 2.725, 7.505], [1.735, 3.892, 5.537], [0.318, 4.396, 7.683], [6.216, 3.126, 8.986], [6.294, 5.914, 7.366], [5.068, 4.78, 11.103], [-0.202, 4.38, 17.736], [0.259, 4.372, 6.056], [9.318, 0.576, 5.275], [5.392, 8.738, 9.854], [5.131, 6.697, 5.27], [0.057, 8.946, 11.716], [0.426, 4.94, 9.232], [1.123, 3.69, 10.065], [8.843, 1.992, 5.935], [10.344, 5.91, 5.653], [7.461, 5.685, 8.468], [9.013, 8.357, 5.915], [1.593, 8.544, 7.639], [6.71, 1.377, 11.352], [6.5, 4.325, 5.315], [6.636, 1.789, 9.786], [9.604, 7.857, 12.442], [5.953, 2.95, 5.916], [1.458, 7.931, 9.164], [4.708, 6.342, 10.758], [3.918, 0.04, 8.502], [4.582, 6.489, 15.479], [3.243, 6.219, 16.363], [4.148, 8.915, 8.833], [9.634, 3.344, 5.445], [9.035, 6.769, 6.117], [1.346, 0.962, 8.308], [4.673, 2.995, 13.178], [4.047, 4.191, 12.244], [6.416, 5.857, 5.736], [0.323, 8.58, 10.121], [2.049, 9.017, 6.157], [6.593, 4.683, 11.593], [10.226, 0.905, 8.338], [7.117, 6.666, 9.693], [4.352, 7.884, 7.608], [3.193, 3.701, 6.265], [1.371, 6.313, 9.143], [5.957, 7.384, 10.603], [0.735, 9.336, 5.299], [2.88, 8.503, 9.785], [6.755, 7.577, 11.967], [9.304, 1.963, 7.504], [9.389, 1.221, 12.512], [8.743, 6.346, 7.69], [9.842, 10.011, 7.612], [1.966, 6.965, 15.647], [4.4, 3.028, 5.352], [6.578, 10.337, 11.676], [3.531, 5.275, 6.746], [4.989, 3.905, 9.714], [6.565, -0.186, 14.814], [7.236, 1.981, 5.6], [2.794, 10.474, 6.264], [9.833, 9.723, 6.012], [7.792, 6.409, 5.162], [0.799, 2.234, 10.702], [0.123, 2.238, 12.21], [3.943, 6.858, 6.372], [10.099, 1.444, 9.863], [7.516, 4.09, 8.785], [9.626, 5.307, 10.102], [2.828, 7.73, 5.559], [3.059, 2.506, 7.387], [2.815, 0.906, 7.617], [5.338, 1.986, 12.025], [1.652, -0.474, 19.016], [6.971, 7.784, 14.845], [-0.417, 7.154, 17.736], [1.488, 9.252, 12.43], [-0.232, 4.814, 22.962], [6.937, 7.135, 17.458], [8.56, 3.212, 17.998], [-0.217, 0.52, 19.307], [1.519, 7.478, 21.857], [6.767, 4.814, 22.962], [3.239, 1.89, 17.813], [8.708, 2.634, 16.042], [6.768, 6.067, 21.378], [7.054, -0.724, 17.47], [8.517, 7.478, 21.86], [4.94, -0.464, 19.099], [6.765, 3.343, 21.574], [5.014, 2.227, 21.864], [-0.234, 8.593, 21.574], [8.516, 3.666, 23.389], [6.768, -0.438, 22.968], [6.765, 0.816, 21.386], [1.609, -0.293, 15.439], [-0.233, -0.439, 22.968], [5.022, 8.915, 23.389], [1.517, 3.664, 23.391], [1.483, 3.238, 17.959], [1.505, 2.006, 19.746], [6.77, 8.595, 21.57], [5.052, 2.015, 19.716], [6.651, 5.942, 19.139], [8.521, -0.606, 19.577], [5.012, 0.859, 23.34], [8.423, 7.241, 19.733], [1.515, 6.107, 23.329], [-0.217, 5.802, 19.231], [5.017, 6.109, 23.332], [3.266, 4.814, 22.96], [5.13, 3.06, 17.922], [3.264, 3.341, 21.572], [8.515, 8.913, 23.392], [8.518, 0.857, 23.34], [5.908, 8.918, 16.082], [6.717, 4.39, 17.296], [3.192, 1.227, 15.696], [1.514, 0.854, 23.342], [8.515, 8.45, 18.118], [5.014, 3.668, 23.386], [3.317, 0.585, 19.379], [1.666, 4.721, 19.367], [8.389, 4.781, 19.326], [1.515, 2.224, 21.866], [-0.233, 6.066, 21.376], [3.267, 6.067, 21.376], [1.519, 8.912, 23.387], [9.569, 10.269, 11.765], [8.519, 6.107, 23.334], [5.819, 3.563, 14.15], [3.35, 7.217, 17.69], [-0.233, 0.814, 21.384], [1.483, 7.236, 19.655], [4.908, 4.705, 19.118], [8.515, 2.226, 21.865], [3.311, 6.002, 19.317], [3.264, 0.815, 21.384], [5.02, 7.478, 21.857], [1.565, 2.38, 15.971], [3.269, -0.439, 22.967], [3.272, 8.594, 21.573], [8.562, 1.953, 19.698], [6.73, 0.467, 19.256], [-0.233, 3.341, 21.574], [3.609, 0.095, 11.702], [4.147, 9.3, 12.989], [6.647, 5.657, 15.381], [3.059, 4.735, 17.067], [8.448, 5.779, 11.982], [5.06, 7.12, 19.797], [9.09, 0.748, 14.022], [3.58, 1.89, 13.757], [-0.495, -0.693, 17.451], [2.179, 1.386, 10.868], [6.911, 1.901, 15.232], [8.266, 5.39, 13.879], [1.366, 8.376, 17.6], [8.041, 2.009, 12.035], [4.916, 2.191, 16.088], [7.624, 9.148, 13.222], [2.548, 8.623, 14.36], [4.048, 9.716, 15.846], [-0.169, 1.021, 15.866], [6.814, 1.901, 17.809], [-0.166, 1.903, 17.887]]}, "notes_on_the_results": {"known_limit": "Where our DFT code holds a lanthanide's 4f shell in the core, it uses pslibrary's PAW files with an added f projector. That projector was set by agreement with VASP, so a repeat in VASP isn't wholly independent. "}, "run_times": ["melt and quench of 2 cells with the learned potential PET-MAD, 64 runs (165 atoms): 2,135 to 6,013 s each on 4 vCPUs (AMD EPYC, Intel Xeon).", "r²SCAN relaxation in our DFT code, 128 runs (165 atoms): 300 to 4,334 s each on 16 vCPUs (AMD EPYC, Intel Xeon).", "HSE06 single point in our DFT code, 4 runs (165 atoms): 596 to 1,143 s each on 16 vCPUs (AMD EPYC, Intel Xeon)."]}